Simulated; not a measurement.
{"formula": "CuP3O8", "space_group": "C2/m", "property": "band gap", "method": {"name": "HSE06, without phonons or spin–orbit coupling, but for the values that name the coupling", "program": "dft", "known_error": "In our tests on crystals other than halides to which it gave 4 to 6 eV, HSE06 missed 14 measured band gaps by 0.4 eV on average, nearly always too narrow, and 28 edges of absorption by as much, either way."}, "notes": ["HSE06's band edges were sought on its k-mesh, at points where the ground state's bands lie at or near their edges, and where its own levels pointed to a narrower gap. So a place that symmetry doesn't fix is usually taken from those bands, and is only rough.", "Coordinates of k are in the reciprocal axes of the conventional cell.", "The remaining notes are on the crystal's structure and ground state.", "r²SCAN binds monovalent Cu in oxides too weakly against divalent Cu and the metal, by about 0.1 eV for each Cu atom in our test against measurement. So it makes Cu₂O unstable against CuO and Cu, though the real one is stable."], "caution": "The crystal's structure or ground state is in some doubt; see the notes after the results.", "values": {"band_gap_eV": 4.14, "gap_type": "indirect", "valence_top_at": "near k = (0.02, 0.54, 0.49)", "conduction_bottom_at": "Γ", "least_direct_gap_eV": 4.31, "least_direct_gap_at": "Γ", "band_gap_with_spin_orbit_eV": 4.1}, "structure": {"cell": {"a": 7.655, "b": 4.846, "c": 8.036, "beta": 100.86}, "sites": [["Cu", "2a", 0, 0, 0], ["P", "2c", 0, 0, 0.5], ["P", "4i", 0.3156, 0, 0.3164], ["O", "4i", 0.2056, 0, 0.4593], ["O", "4i", 0.2182, 0, 0.1395], ["O", "8j", 0.0597, 0.2438, 0.6523]], "relaxed_in": "r²SCAN", "starting_structure": "a calculated one from the Open Quantum Materials Database"}, "ground_state": {"method": "r²SCAN", "program": "dft", "energy_above_hull_meV_per_atom": 77, "band_gap_eV": 2.68, "magnetic_order": "none"}, "notes_on_the_results": {"notes": ["The gap with spin–orbit coupling is HSE06's, less the 0.04 eV that the coupling takes from the gap in r²SCAN on this structure.", "The remaining notes are on the crystal's structure and ground state.", "The crystal's relaxation moved far from the starting structure."]}, "run_times": {"this_property": ["HSE06 single point with band energies (12 atoms, 64 k-points, bands at 5 k-points): 16 s on 16 vCPUs (AMD EPYC).", "r²SCAN+SOC single point with band energies (12 atoms, 64 k-points, with a search for the band edges over many further k-points): 13 s on 16 vCPUs (AMD EPYC).", "Together these used 7.7 vCPU-minutes.", "Of these, the runs added for a study of the band edges with spin–orbit coupling (methods run: r²SCAN+SOC) used 3.5 vCPU-minutes.", "A calculation may also rest on runs that weren't added for it."]}}